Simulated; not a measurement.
{"formula": "Ba3In2P4", "space_group": "C2/c", "property": "point defect", "of": {"defect": "La on Ba's site", "site": ["Ba", "4e", 0, 0.0989, 0.25]}, "method": {"name": "HSE06 supercell at one k-point, with the atoms held where r²SCAN+rVV10 left them after a search in PBEsol, and corrected for its size", "program": "VASP 6.6.1, with our DFT code for the band gap and the permittivities, and pydefect 0.10.1 for the correction"}, "notes": ["Charges from +1 to −1 were calculated, in a supercell of 54 atoms whose images lie 10.9 Å apart. There, at one mean-value k-point, away from Γ, VASP relaxed eleven defect structures with PBEsol, and then, with r²SCAN+rVV10, the best at each charge that the defect held. A relaxation stops, often at its first step in the second functional, once it is predicted to gain under 4 meV more in the first or 8 meV in the second, and that gain is counted. One that runs out of steps may have up to 50 meV left. The size correction (after Kumagai and Oba) uses a static permittivity of 16 to 21 by axis. Of two sites it is on the one that is lowest at a charge of +1, by 0.52 eV in PBEsol. Its other charges were started only there, and on another site its levels may differ.", "Only the nearest neighbours are listed, so longer bonds may be left out.", "The remaining notes are on the crystal's structure and ground state.", "The gap in r²SCAN+rVV10 is typically 20 to 30% too narrow, by our tests."], "caution": "Some of these results are doubtful; see the notes after them.", "structure": {"cell": {"a": 14.012, "b": 10.871, "c": 7.07, "beta": 90.14}, "sites": [["Ba", "4e", 0, 0.0989, 0.25], ["Ba", "8f", 0.1225, 0.3705, 0.5438], ["In", "8f", 0.2037, 0.1224, 0.9158], ["P", "8f", 0.1162, 0.3253, 0.027], ["P", "8f", 0.1581, 0.0854, 0.568]], "relaxed_in": "r²SCAN+rVV10", "starting_structure": "a calculated one from the Materials Project"}, "values": {"host_band_gap_eV": 1.82, "stable_charges": null, "transition_levels": [{"charges": "+1/0", "above_valence_band_eV": null, "below_conduction_band_eV": null}]}, "ground_state": {"method": "r²SCAN+rVV10", "program": "our DFT code", "energy_above_hull_meV_per_atom": 0, "magnetic_order": "none"}, "notes_on_the_results": {"notes": ["VASP then ran HSE06 on three of the defect's structures and on the perfect cell, with the atoms held. Those are the states that were stable in r²SCAN or might become so, with any other spin that lay lowest in PBEsol but that neither of the two could hold, and the hybrid hasn't tested any other charge. The valence-band top is the perfect cell's highest level, moved by r²SCAN's step from its k-point to the true top, and the gap of 1.8 eV is HSE06's by our DFT code.", "The study in r²SCAN has these doubts. At a charge of 0 the electron settles on La, whose empty 4f levels r²SCAN puts too low, so that charge's energy and levels aren't settled. The hybrid ran only on its structures, so a level beside a charge of 0 isn't settled here either.", "A carrier is widely spread in the hybrid. In so small a cell its exchange with itself and the size correction then make its level too deep, so that isn't settled.", "As the Fermi level rises through the gap, the defect's charge seems to go from +1 to 0. (+1/0) isn't settled, and came out 1.70 eV above the valence-band top and 0.12 eV below the conduction-band bottom. No negative state was found to be stable in the gap (though the crossing (0/−1) lies only 0.12 eV inside the conduction band).", "Counting from the valence-band top, the study from r²SCAN+rVV10's energies, in the same gap, has (+1/0) at 1.79 eV. Not all of that study's levels are settled.", "At a charge of +1, it has 6 P at 3.03 to 3.21 Å and 2 In at 3.69 Å, where Ba had 6 P at 3.16 to 3.35 Å and 2 In at 3.72 Å. At a charge of 0, with one unpaired electron and 36% of the atoms' spin on one La, it has 6 P at 3.01 to 3.17 Å and 2 In at 3.68 Å, where Ba had 6 P at 3.16 to 3.35 Å and 2 In at 3.72 Å.", "At a charge of 0 a carrier has a wide orbital, which in so small a cell gains up to 0.08 eV too much by exchange with itself, so it may be bound that much less.", "Where La has a partly filled d or f shell, its levels are less sure, since its structures and spins come from semilocal functionals, and a hybrid too can misplace such a shell. At a charge of −1 the extra electrons spread widely from each of the search's usual starting structures that settled in PBEsol, whose conduction band lies too low. So four distorted starting structures were relaxed again at a k-point where that band lies 0.11 eV higher. None gave a settled structure with those electrons localised in the gap. A DX centre isn't ruled out.", "The remaining notes are on the crystal's structure and ground state.", "Learned potentials relaxed some other structures of this formula and put them higher, and DFT didn't calculate them, so one may still be lower."], "on_the_method": {"known_error": "Twenty donors' levels were 0.13 eV from measured ones on average, but the eight deeper than 0.1 eV were 0.3 off and the worst 1.2."}}, "run_times": {"this_property": ["Our DFT code, r²SCAN single point (18 atoms, 24 k-points): 9 s on 4 vCPUs (AMD EPYC).", "Our DFT code, r²SCAN single point (18 atoms, 90 k-points): 9 s on 16 vCPUs (AMD EPYC).", "Our DFT code, r²SCAN single point with band energies, 3 runs (18 atoms, 24 k-points): from 9 s (bands at 15 k-points) to 17 s (bands at 58 k-points) on 16 vCPUs (AMD EPYC), summing to 36 s.", "Our DFT code, HSE06 single point with band energies (18 atoms, 30 k-points, bands at 3 k-points): 4.6 min on 32 vCPUs (AMD EPYC).", "Our DFT code, r²SCAN single point with band energies (18 atoms, 36 k-points, bands at 4 k-points): 23 s on 4 vCPUs (AMD EPYC).", "Our DFT code, r²SCAN DFPT Γ-point phonons, permittivity and Born charges with their ground state (18 atoms, 30 k-points, further k-points of its own for the field's response): 2.4 min on 16 vCPUs (AMD EPYC).", "pydefect, finite-size charge corrections, 13 runs: 2 to 3 s each on 4 vCPUs, summing to 28 s.", "Its runs, timed or not, include those on the perfect crystal, and the semilocal search for the defect's structures."]}}